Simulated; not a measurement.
{"material": "amorphous Ta₀.₈Al₀.₂O₂.₃ on SiGe₃", "family": "amorphous insulators on silicon, germanium and other cubic channels", "design": {"channel": "SiGe3", "host": "Ta", "guest": "Al", "share": 0.2, "nitrogen": 0}, "what": "one periodic stack of amorphous Ta₀.₈Al₀.₂O₂.₃ and SiGe₃(001), with two interfaces", "formula": "Al7Ta29Ge64O99Si24", "method": "A stack is periodic, with two abrupt interfaces on SiGe₃(001), and has no native oxide, interlayer, hydrogen or fixed charge. The insulator has just enough extra anions to take the electrons of the faces' cut bonds. The channel is an unstrained, ordered cell of eight atoms, and not a random alloy. The insulator was melted and quenched between the faces by the learned potential PET-MAD, with every mass set to 25 u, under restraints that keep the channel whole, its back bonds free of anions, the anions apart and the film unpolarised. Then r²SCAN relaxed it for up to about eight steps at one k-point, with the channel's inner planes held, and lined up the two sides by the potentials at their atoms. The insulator's edges are medians over 6 cells of the glass alone, which PET-MAD quenched and r²SCAN relaxed. They are from PBE0 with 1/ε∞ of exact exchange, in one snapshot of PET-MAD's zero-point and 300 K vibrations. The channel's edges are HSE06's at r²SCAN's lattice, with the valence edge raised as spin–orbit coupling raises r²SCAN's. The code is our DFT code, but for the channel's lattice and spin–orbit shift and the glass's ε∞, which are VASP's.", "check_against_measurements": {"summary": "This method failed its check, against internal photoemission from one group on 12 channels and photoemission from seven groups on silicon. Between channels, a change in the insulator's conduction edge over the channel's valence edge was 0.68 eV off (root mean square), where 0.5 was allowed and predicting no change gives 0.70. A change of insulator was 0.69 eV off for electrons, against 0.64, and 0.87 for holes, against 0.92. Without silica, both were about twice as far off as predicting no change. Against internal photoemission, the conduction edges of insulators other than silica lay 0.5 eV too low on silicon, on average, and 0.5 eV too high on germanium. Barriers for holes were 0.7 eV too high on average, and Al₂O₃'s and HfO₂'s on silicon 0.9 to 2.3 eV too high. Nine of the alloy channels weren't compared, SiGe among them. The channel's gap, which the barrier for electrons subtracts, is unchecked, as are the density, the permittivity and the bonds.", "properties": {}}, "caveats": ["The potential feels no long-range field, and it sets where the ions near the interface end up, and so the interface's dipole. Melting eight pairs again in r²SCAN moved their mean barriers by up to 0.7 eV, and the standard errors leave that out.", "A stack has a gap if r²SCAN gives it over 0.3 eV at its one k-point. The others are averaged in, and the mean is unsound if they are the majority.", "By our own rule, a cell is partly crystallised if its cations' strongest Bragg peak is over half a perfect crystal's. Glassy ones have 0.15 to 0.4 of it, and some lie between.", "The hybrid's gaps of these glasses can miss those of real films by about 2 eV either way. Silica's is 9.9 eV against a measured 8.9 (Afanas'ev and Stesmans, 2000)."], "this_stack": {"electron_barrier_ev": 1.409, "hole_barrier_ev": 3.435, "r2scan_gap_at_one_k_point_ev": 1.068}, "mean_of_all_stacks": {"electron_barrier_ev": 1.413, "hole_barrier_ev": 3.435, "percent_with_a_gap": 100.0}, "partly_crystallised": false, "strongest_bragg_peak_of_the_cations": 0.318, "mean_atom_of_the_channel_faces": {"bonds_to_insulator_anions": 2.062, "bonds_to_insulator_cations": 0.0, "bonds_along_the_face": 0.0, "share_with_under_four_bonds": 0.0}, "largest_force_left_ev_angstrom": 0.472, "quench_ps": 14.4, "structure_from_learned_potential": {"lattice_angstrom": [[11.229, 0.0, 0.0], [0.0, 11.229, 0.0], [0.0, 0.0, 32.5]], "sites_fractional": [["Ge", 0.0465, 0.0396, 0.4338], ["Ge", 0.2494, 0.2478, 0.4186], ["Ge", 0.9984, 0.4831, 0.4236], ["Ge", 0.2763, 0.7862, 0.4368], ["Ge", 0.4941, 0.0046, 0.4431], ["Ge", 0.7719, 0.2855, 0.4279], ["Ge", 0.4637, 0.4525, 0.4326], ["Ge", 0.7395, 0.7648, 0.4266], ["Ge", 0.3849, 0.114, 0.3859], ["Ge", 0.3761, 0.6277, 0.3945], ["Ge", 0.8787, 0.1237, 0.3918], ["Ge", 0.8736, 0.6298, 0.3884], ["Si", 0.1306, 0.3796, 0.3794], ["Si", 0.1353, 0.8861, 0.39], ["Si", 0.6216, 0.3804, 0.3856], ["Si", 0.6195, 0.8969, 0.3874], ["Si", 0.2532, 0.9991, 0.3446], ["Si", 0.257, 0.5096, 0.3454], ["Si", 0.7527, 0.0048, 0.3465], ["Si", 0.7484, 0.5035, 0.3456], ["Ge", 0.9977, 0.2489, 0.3447], ["Ge", 0.0058, 0.7577, 0.3479], ["Ge", 0.5032, 0.2493, 0.3447], ["Ge", 0.5027, 0.7539, 0.3481], ["Ge", 0.1264, 0.1236, 0.3023], ["Ge", 0.3736, 0.3764, 0.3023], ["Ge", 0.1264, 0.6236, 0.3023], ["Ge", 0.3736, 0.8764, 0.3023], ["Ge", 0.6264, 0.1236, 0.3023], ["Ge", 0.8736, 0.3764, 0.3023], ["Ge", 0.6264, 0.6236, 0.3023], ["Ge", 0.8736, 0.8764, 0.3023], ["Ge", 0.0014, 0.9986, 0.2582], ["Ge", 0.2486, 0.2514, 0.2582], ["Ge", 0.0014, 0.4986, 0.2582], ["Ge", 0.2486, 0.7514, 0.2582], ["Ge", 0.5014, 0.9986, 0.2582], ["Ge", 0.7486, 0.2514, 0.2582], ["Ge", 0.5014, 0.4986, 0.2582], ["Ge", 0.7486, 0.7514, 0.2582], ["Ge", 0.3736, 0.1236, 0.215], ["Ge", 0.3736, 0.6236, 0.215], ["Ge", 0.8736, 0.1236, 0.215], ["Ge", 0.8736, 0.6236, 0.215], ["Si", 0.1264, 0.3764, 0.215], ["Si", 0.1264, 0.8764, 0.215], ["Si", 0.6264, 0.3764, 0.215], ["Si", 0.6264, 0.8764, 0.215], ["Si", 0.2486, 0.9986, 0.1728], ["Si", 0.2486, 0.4986, 0.1728], ["Si", 0.7486, 0.9986, 0.1728], ["Si", 0.7486, 0.4986, 0.1728], ["Ge", 0.0014, 0.2514, 0.1728], ["Ge", 0.0014, 0.7514, 0.1728], ["Ge", 0.5014, 0.2514, 0.1728], ["Ge", 0.5014, 0.7514, 0.1728], ["Ge", 0.1264, 0.1236, 0.1296], ["Ge", 0.3736, 0.3764, 0.1296], ["Ge", 0.1264, 0.6236, 0.1296], ["Ge", 0.3736, 0.8764, 0.1296], ["Ge", 0.6264, 0.1236, 0.1296], ["Ge", 0.8736, 0.3764, 0.1296], ["Ge", 0.6264, 0.6236, 0.1296], ["Ge", 0.8736, 0.8764, 0.1296], ["Ge", 0.0005, 0.0028, 0.0841], ["Ge", 0.2489, 0.2541, 0.0827], ["Ge", 0.0039, 0.5, 0.0859], ["Ge", 0.2444, 0.7594, 0.0866], ["Ge", 0.5008, 0.0008, 0.0832], ["Ge", 0.7449, 0.257, 0.0864], ["Ge", 0.4997, 0.5027, 0.0839], ["Ge", 0.7459, 0.7542, 0.0836], ["Ge", 0.3712, 0.1252, 0.0385], ["Ge", 0.3676, 0.6338, 0.0448], ["Ge", 0.8695, 0.1315, 0.0443], ["Ge", 0.8763, 0.6247, 0.0442], ["Si", 0.135, 0.3922, 0.0401], ["Si", 0.1354, 0.8905, 0.0412], ["Si", 0.6339, 0.3873, 0.0414], ["Si", 0.6315, 0.8844, 0.0383], ["Si", 0.2735, 0.9849, 0.9925], ["Si", 0.2285, 0.5476, 0.9981], ["Si", 0.7333, 0.0357, 0.9985], ["Si", 0.78, 0.4876, 0.9995], ["Ge", 0.9835, 0.2786, 0.0053], ["Ge", 0.0168, 0.7456, 0.0055], ["Ge", 0.5228, 0.2426, 0.001], ["Ge", 0.4768, 0.7734, 0.001], ["Ta", 0.6597, 0.6577, 0.917], ["Ta", 0.9997, 0.5726, 0.5212], ["O", 0.3025, 0.6472, 0.807], ["O", 0.9346, 0.7406, 0.5943], ["O", 0.4312, 0.309, 0.5462], ["O", 0.2238, 0.0481, 0.9516], ["Ta", 0.8912, 0.3635, 0.8886], ["Ta", 0.9617, 0.8035, 0.7803], ["O", 0.6156, 0.7983, 0.8057], ["Al", 0.2052, 0.6872, 0.8481], ["Ta", 0.2169, 0.1643, 0.8032], ["O", 0.0732, 0.188, 0.768], ["Ta", 0.1688, 0.6792, 0.6988], ["Al", 0.9061, 0.8779, 0.5018], ["O", 0.4546, 0.7442, 0.5218], ["O", 0.6089, 0.1254, 0.8113], ["O", 0.0773, 0.7925, 0.7403], ["O", 0.7811, 0.8525, 0.4701], ["O", 0.865, 0.088, 0.6207], ["O", 0.5428, 0.5006, 0.9096], ["O", 0.7142, 0.562, 0.78], ["O", 0.8791, 0.4343, 0.8359], ["Ta", 0.6593, 0.7116, 0.7612], ["Ta", 0.091, 0.7988, 0.5992], ["Ta", 0.6692, 0.4143, 0.6231], ["O", 0.3275, 0.5177, 0.5333], ["O", 0.272, 0.7957, 0.5867], ["O", 0.944, 0.7246, 0.509], ["Ta", 0.3886, 0.608, 0.9112], ["O", 0.7027, 0.7664, 0.5483], ["O", 0.7727, 0.5054, 0.6605], ["O", 0.8692, 0.9464, 0.5499], ["O", 0.9874, 0.2324, 0.8845], ["O", 0.7291, 0.8016, 0.9238], ["O", 0.6288, 0.7971, 0.7097], ["O", 0.012, 0.9677, 0.4792], ["O", 0.7258, 0.5668, 0.9626], ["O", 0.5203, 0.6947, 0.8763], ["Ta", 0.5448, 0.2747, 0.506], ["O", 0.7619, 0.604, 0.8762], ["Ta", 0.5744, 0.3359, 0.9006], ["O", 0.8575, 0.0874, 0.7176], ["O", 0.2867, 0.6544, 0.6598], ["O", 0.3095, 0.5321, 0.9573], ["O", 0.5392, 0.428, 0.48], ["Ta", 0.6509, 0.0486, 0.861], ["Al", 0.2928, 0.3512, 0.867], ["O", 0.2199, 0.0094, 0.7679], ["O", 0.6522, 0.0443, 0.6748], ["O", 0.1844, 0.0983, 0.8533], ["O", 0.5032, 0.4344, 0.6371], ["Al", 0.9644, 0.0758, 0.5761], ["O", 0.4462, 0.2967, 0.86], ["O", 0.3433, 0.352, 0.4457], ["O", 0.4978, 0.1508, 0.4714], ["Ta", 0.7916, 0.1531, 0.6648], ["O", 0.8044, 0.0069, 0.9572], ["O", 0.326, 0.4998, 0.8745], ["O", 0.3694, 0.9067, 0.4509], ["O", 0.0657, 0.4353, 0.5554], ["O", 0.659, 0.2372, 0.5477], ["O", 0.6454, 0.3614, 0.8358], ["O", 0.0981, 0.5844, 0.8575], ["O", 0.2156, 0.3216, 0.8214], ["Ta", 0.3014, 0.678, 0.5386], ["O", 0.8866, 0.2863, 0.6781], ["O", 0.938, 0.9702, 0.7939], ["O", 0.8624, 0.4748, 0.5188], ["O", 0.0184, 0.0031, 0.9086], ["Ta", 0.9237, 0.1203, 0.7686], ["O", 0.7992, 0.9801, 0.8697], ["O", 0.0734, 0.194, 0.5943], ["O", 0.9, 0.371, 0.4401], ["Al", 0.5012, 0.8166, 0.8436], ["O", 0.7319, 0.8485, 0.6266], ["O", 0.2885, 0.7284, 0.8913], ["O", 0.7418, 0.351, 0.913], ["O", 0.8748, 0.3846, 0.9853], ["Ta", 0.8112, 0.3121, 0.536], ["O", 0.3842, 0.8656, 0.8124], ["Ta", 0.1231, 0.1452, 0.9148], ["O", 0.5359, 0.9398, 0.873], ["Ta", 0.5208, 0.2755, 0.8015], ["Al", 0.3701, 0.7358, 0.6249], ["O", 0.6256, 0.6885, 0.457], ["Ta", 0.8887, 0.9057, 0.9182], ["Ta", 0.253, 0.8544, 0.7795], ["O", 0.9139, 0.1881, 0.5383], ["O", 0.0401, 0.4196, 0.6454], ["O", 0.239, 0.5364, 0.7283], ["O", 0.0658, 0.5333, 0.4705], ["O", 0.229, 0.2729, 0.9072], ["O", 0.5714, 0.9453, 0.4887], ["O", 0.601, 0.4611, 0.5709], ["O", 0.9579, 0.4964, 0.9107], ["O", 0.6264, 0.1271, 0.9888], ["O", 0.2399, 0.7277, 0.4861], ["Ta", 0.9167, 0.4552, 0.6865], ["O", 0.3696, 0.881, 0.9823], ["O", 0.2804, 0.3823, 0.6058], ["Ta", 0.4262, 0.4512, 0.5827], ["O", 0.5079, 0.6359, 0.747], ["O", 0.4259, 0.4185, 0.7832], ["O", 0.0197, 0.5875, 0.6981], ["O", 0.6704, 0.2601, 0.645], ["O", 0.0437, 0.211, 0.9615], ["O", 0.1267, 0.6616, 0.5562], ["Ta", 0.3666, 0.5613, 0.7639], ["Ta", 0.7644, 0.3999, 0.7882], ["O", 0.3831, 0.1794, 0.7891], ["O", 0.4983, 0.2988, 0.9504], ["O", 0.8341, 0.2299, 0.7959], ["O", 0.5046, 0.6941, 0.954], ["O", 0.6263, 0.1652, 0.8982], ["O", 0.7237, 0.2765, 0.4799], ["O", 0.9437, 0.7739, 0.8817], ["O", 0.6359, 0.3226, 0.7598], ["O", 0.1061, 0.7894, 0.6563], ["O", 0.1458, 0.1585, 0.4482], ["O", 0.1311, 0.805, 0.8181], ["O", 0.9545, 0.8134, 0.9624], ["O", 0.121, 0.6371, 0.9861], ["O", 0.819, 0.7833, 0.7518], ["Al", 0.8114, 0.828, 0.5807], ["O", 0.8744, 0.4248, 0.7426], ["Ta", 0.6161, 0.887, 0.6629], ["O", 0.8109, 0.3681, 0.5907], ["Ta", 0.1161, 0.35, 0.6004], ["Ta", 0.937, 0.6189, 0.8643], ["O", 0.0694, 0.9547, 0.5863], ["O", 0.4164, 0.6251, 0.5904], ["Ta", 0.6041, 0.79, 0.5038], ["O", 0.9296, 0.661, 0.807], ["O", 0.2951, 0.7636, 0.7324], ["O", 0.4689, 0.8463, 0.6408]]}, "structure_after_r2scan": {"lattice_angstrom": [[11.229, 0.0, 0.0], [0.0, 11.229, 0.0], [0.0, 0.0, 32.5]], "sites_fractional": [["Ge", 0.0431, 0.0298, 0.4351], ["Ge", 0.2445, 0.2393, 0.4198], ["Ge", 0.9938, 0.4737, 0.4256], ["Ge", 0.2706, 0.7747, 0.4383], ["Ge", 0.4905, 0.9892, 0.4418], ["Ge", 0.7696, 0.2779, 0.4275], ["Ge", 0.4613, 0.4433, 0.4324], ["Ge", 0.7348, 0.7518, 0.4273], ["Ge", 0.3812, 0.1076, 0.3868], ["Ge", 0.3725, 0.6204, 0.396], ["Ge", 0.8774, 0.1176, 0.3926], ["Ge", 0.8728, 0.6224, 0.39], ["Si", 0.1285, 0.3746, 0.3814], ["Si", 0.1333, 0.8791, 0.3912], ["Si", 0.6195, 0.3747, 0.3861], ["Si", 0.621, 0.8876, 0.3884], ["Si", 0.2499, 0.9948, 0.3448], ["Si", 0.2532, 0.5052, 0.3457], ["Si", 0.7505, 0.0011, 0.3465], ["Si", 0.7462, 0.5002, 0.3458], ["Ge", 0.9952, 0.2464, 0.345], ["Ge", 0.0025, 0.7541, 0.3481], ["Ge", 0.4993, 0.2449, 0.3447], ["Ge", 0.4991, 0.7494, 0.3484], ["Ge", 0.1264, 0.1236, 0.3023], ["Ge", 0.3736, 0.3764, 0.3023], ["Ge", 0.1264, 0.6236, 0.3023], ["Ge", 0.3736, 0.8764, 0.3023], ["Ge", 0.6264, 0.1236, 0.3023], ["Ge", 0.8736, 0.3764, 0.3023], ["Ge", 0.6264, 0.6236, 0.3023], ["Ge", 0.8736, 0.8764, 0.3023], ["Ge", 0.0014, 0.9986, 0.2582], ["Ge", 0.2486, 0.2514, 0.2582], ["Ge", 0.0014, 0.4986, 0.2582], ["Ge", 0.2486, 0.7514, 0.2582], ["Ge", 0.5014, 0.9986, 0.2582], ["Ge", 0.7486, 0.2514, 0.2582], ["Ge", 0.5014, 0.4986, 0.2582], ["Ge", 0.7486, 0.7514, 0.2582], ["Ge", 0.3736, 0.1236, 0.215], ["Ge", 0.3736, 0.6236, 0.215], ["Ge", 0.8736, 0.1236, 0.215], ["Ge", 0.8736, 0.6236, 0.215], ["Si", 0.1264, 0.3764, 0.215], ["Si", 0.1264, 0.8764, 0.215], ["Si", 0.6264, 0.3764, 0.215], ["Si", 0.6264, 0.8764, 0.215], ["Si", 0.2486, 0.9986, 0.1728], ["Si", 0.2486, 0.4986, 0.1728], ["Si", 0.7486, 0.9986, 0.1728], ["Si", 0.7486, 0.4986, 0.1728], ["Ge", 0.0014, 0.2514, 0.1728], ["Ge", 0.0014, 0.7514, 0.1728], ["Ge", 0.5014, 0.2514, 0.1728], ["Ge", 0.5014, 0.7514, 0.1728], ["Ge", 0.1264, 0.1236, 0.1296], ["Ge", 0.3736, 0.3764, 0.1296], ["Ge", 0.1264, 0.6236, 0.1296], ["Ge", 0.3736, 0.8764, 0.1296], ["Ge", 0.6264, 0.1236, 0.1296], ["Ge", 0.8736, 0.3764, 0.1296], ["Ge", 0.6264, 0.6236, 0.1296], ["Ge", 0.8736, 0.8764, 0.1296], ["Ge", 0.0016, 0.999, 0.0846], ["Ge", 0.25, 0.2502, 0.0828], ["Ge", 0.0052, 0.4968, 0.0854], ["Ge", 0.2428, 0.7572, 0.0864], ["Ge", 0.501, 0.9967, 0.0836], ["Ge", 0.7486, 0.2501, 0.0867], ["Ge", 0.5, 0.4992, 0.0851], ["Ge", 0.7467, 0.7513, 0.0842], ["Ge", 0.3668, 0.1139, 0.0384], ["Ge", 0.365, 0.6265, 0.0456], ["Ge", 0.8692, 0.1206, 0.0432], ["Ge", 0.8719, 0.6182, 0.0438], ["Si", 0.1305, 0.3799, 0.0387], ["Si", 0.1238, 0.8787, 0.0394], ["Si", 0.6271, 0.3737, 0.0431], ["Si", 0.6268, 0.8747, 0.0381], ["Si", 0.264, 0.9716, 0.9941], ["Si", 0.225, 0.5368, 0.0007], ["Si", 0.7342, 0.0189, 0.9985], ["Si", 0.7711, 0.4737, 0.0036], ["Ge", 0.9773, 0.2672, 0.0026], ["Ge", 0.0077, 0.7322, 0.0003], ["Ge", 0.5245, 0.2229, 0.0029], ["Ge", 0.4693, 0.7647, 0.0008], ["Ta", 0.6531, 0.6341, 0.9194], ["Ta", 0.9898, 0.5579, 0.5242], ["O", 0.2565, 0.6156, 0.8119], ["O", 0.9282, 0.7161, 0.5962], ["O", 0.4213, 0.2901, 0.5448], ["O", 0.2029, 0.0319, 0.9539], ["Ta", 0.8825, 0.3179, 0.8876], ["Ta", 0.9482, 0.7739, 0.8006], ["O", 0.5822, 0.789, 0.8139], ["Al", 0.1968, 0.6883, 0.8564], ["Ta", 0.1952, 0.1446, 0.8047], ["O", 0.0509, 0.167, 0.7709], ["Ta", 0.1404, 0.6579, 0.7035], ["Al", 0.8993, 0.8633, 0.5031], ["O", 0.4499, 0.7247, 0.5256], ["O", 0.5737, 0.0989, 0.8132], ["O", 0.0594, 0.7624, 0.7541], ["O", 0.774, 0.8359, 0.472], ["O", 0.8549, 0.0601, 0.6236], ["O", 0.5334, 0.4714, 0.9129], ["O", 0.6872, 0.5377, 0.7907], ["O", 0.8621, 0.4045, 0.838], ["Ta", 0.6345, 0.6913, 0.7729], ["Ta", 0.0829, 0.7777, 0.6038], ["Ta", 0.6532, 0.3813, 0.6234], ["O", 0.3179, 0.5019, 0.534], ["O", 0.2638, 0.7751, 0.5923], ["O", 0.9374, 0.71, 0.511], ["Ta", 0.3895, 0.5764, 0.913], ["O", 0.6957, 0.7488, 0.5491], ["O", 0.7516, 0.4761, 0.6613], ["O", 0.8624, 0.9244, 0.5528], ["O", 0.9751, 0.1885, 0.8755], ["O", 0.7159, 0.7812, 0.9233], ["O", 0.6423, 0.7597, 0.7177], ["O", 0.0019, 0.9574, 0.4804], ["O", 0.7102, 0.551, 0.9674], ["O", 0.5268, 0.6563, 0.8766], ["Ta", 0.5375, 0.2625, 0.504], ["O", 0.7738, 0.5725, 0.8859], ["Ta", 0.5657, 0.303, 0.9021], ["O", 0.841, 0.0576, 0.72], ["O", 0.2545, 0.6279, 0.6627], ["O", 0.3067, 0.5167, 0.9599], ["O", 0.5359, 0.4183, 0.4805], ["Ta", 0.6147, 0.0115, 0.861], ["Al", 0.2754, 0.3283, 0.8696], ["O", 0.2036, 0.9902, 0.7691], ["O", 0.6416, 0.0034, 0.6773], ["O", 0.1786, 0.0734, 0.8552], ["O", 0.4863, 0.3918, 0.6367], ["Al", 0.9525, 0.0531, 0.5782], ["O", 0.4267, 0.2751, 0.8626], ["O", 0.3448, 0.3394, 0.4469], ["O", 0.4965, 0.1357, 0.4704], ["Ta", 0.7742, 0.1211, 0.6668], ["O", 0.8066, 0.9757, 0.9582], ["O", 0.3066, 0.4776, 0.8784], ["O", 0.3612, 0.8977, 0.4507], ["O", 0.0476, 0.4197, 0.5607], ["O", 0.648, 0.2246, 0.5471], ["O", 0.6268, 0.3312, 0.8391], ["O", 0.0886, 0.6175, 0.8844], ["O", 0.1926, 0.3004, 0.8251], ["Ta", 0.295, 0.6625, 0.541], ["O", 0.8627, 0.2592, 0.6822], ["O", 0.9246, 0.9495, 0.7988], ["O", 0.8526, 0.4593, 0.5212], ["O", 0.006, 0.971, 0.906], ["Ta", 0.9033, 0.0935, 0.7714], ["O", 0.7704, 0.9608, 0.8708], ["O", 0.0595, 0.172, 0.5961], ["O", 0.8978, 0.3599, 0.4424], ["Al", 0.4572, 0.7828, 0.8526], ["O", 0.7241, 0.8101, 0.6297], ["O", 0.3197, 0.7202, 0.8882], ["O", 0.7324, 0.311, 0.9145], ["O", 0.867, 0.3762, 0.9871], ["Ta", 0.8032, 0.293, 0.5361], ["O", 0.3555, 0.8294, 0.8139], ["Ta", 0.1067, 0.119, 0.9136], ["O", 0.4986, 0.9109, 0.8792], ["Ta", 0.4958, 0.255, 0.8037], ["Al", 0.3535, 0.7034, 0.6308], ["O", 0.6165, 0.6761, 0.4565], ["Ta", 0.8718, 0.8788, 0.9138], ["Ta", 0.2231, 0.8334, 0.7807], ["O", 0.9008, 0.1648, 0.5401], ["O", 0.0242, 0.39, 0.6505], ["O", 0.2136, 0.5141, 0.732], ["O", 0.0582, 0.5184, 0.4743], ["O", 0.2089, 0.2496, 0.9091], ["O", 0.5618, 0.9267, 0.4895], ["O", 0.5868, 0.4435, 0.5731], ["O", 0.9698, 0.4403, 0.9071], ["O", 0.6335, 0.1159, 0.9869], ["O", 0.2366, 0.7169, 0.4887], ["Ta", 0.894, 0.4285, 0.6884], ["O", 0.3616, 0.871, 0.9814], ["O", 0.2641, 0.3568, 0.6061], ["Ta", 0.4106, 0.4249, 0.5827], ["O", 0.4808, 0.6227, 0.7576], ["O", 0.4012, 0.4018, 0.7887], ["O", 0.9925, 0.5652, 0.7005], ["O", 0.6545, 0.2231, 0.6443], ["O", 0.0081, 0.1983, 0.9542], ["O", 0.1199, 0.6447, 0.5592], ["Ta", 0.3358, 0.5427, 0.7693], ["Ta", 0.7421, 0.3755, 0.7909], ["O", 0.3578, 0.1647, 0.7884], ["O", 0.4882, 0.274, 0.9523], ["O", 0.8082, 0.2041, 0.7968], ["O", 0.4981, 0.6786, 0.9548], ["O", 0.5973, 0.1307, 0.8979], ["O", 0.7184, 0.2628, 0.4797], ["O", 0.9042, 0.7579, 0.8627], ["O", 0.61, 0.3037, 0.7625], ["O", 0.0836, 0.7735, 0.6621], ["O", 0.1408, 0.15, 0.4497], ["O", 0.1193, 0.8018, 0.8284], ["O", 0.9471, 0.7687, 0.9513], ["O", 0.1215, 0.6277, 0.9866], ["O", 0.8005, 0.7474, 0.7768], ["Al", 0.8038, 0.8028, 0.5826], ["O", 0.8451, 0.4061, 0.7448], ["Ta", 0.6141, 0.8426, 0.6689], ["O", 0.7977, 0.3424, 0.5917], ["Ta", 0.0996, 0.3279, 0.6037], ["Ta", 0.9376, 0.579, 0.8663], ["O", 0.0596, 0.932, 0.5902], ["O", 0.3982, 0.5967, 0.595], ["Ta", 0.597, 0.7732, 0.5044], ["O", 0.9676, 0.6017, 0.8103], ["O", 0.2731, 0.7385, 0.7348], ["O", 0.4641, 0.7962, 0.6511]]}, "definitions": "The barrier for holes is the channel's valence edge less the insulator's, and that for electrons is the insulator's conduction edge less the channel's. By our own rule, the glass's valence edge passes over one filled level for every 20 anions, which in oxides usually puts it 0.2 to 0.7 eV under the highest, and with nitrogen can put it further. Its conduction edge passes over up to as many empty levels that are spread over fewer than ten atoms.", "run_times": ["r²SCAN and HSE06 on the channel's crystal in our DFT code (8 atoms): 227 s on 16 vCPUs (AMD EPYC).", "melt, quench and vibrations of the glass with PET-MAD, 6 runs (99 atoms): 953 to 1,958 s each on 4 vCPUs (AMD EPYC, Intel Xeon).", "r²SCAN relaxation of the glass in our DFT code, 6 runs (99 atoms): 158 to 726 s each on 16 vCPUs (AMD EPYC, Intel Xeon).", "levels of the glass in our DFT code, once with HSE06 and twice with dielectric-dependent PBE0, 6 runs (99 atoms): 234 to 569 s each on 16 vCPUs (AMD EPYC, Intel Xeon).", "melt and quench of the insulator on the channel with PET-MAD, 10 runs (223 atoms): 582 to 955 s each on 16 vCPUs (Intel Xeon).", "r²SCAN relaxation of the stack in our DFT code, 10 runs (223 atoms): 179 to 916 s each on 16 vCPUs (AMD EPYC, Intel Xeon)."]}